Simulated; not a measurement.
{"formula": "MgCo5Zn7", "space_group": "Imm2", "property": "Bader charges", "method": {"name": "r²SCAN, with Bader's analysis of the density", "program": "our DFT code", "known_error": "In our tests on over 100 crystals, our DFT code's and VASP's mean charges of an element differed by 0.01 e in the median, and by about 0.3 e at most, in perchlorates, where our DFT code's match a calculation with all the electrons."}, "notes": ["Sites are numbered by element in the order of the structure's list, and are given only where an element's atoms differ by 0.05 e or more.", "A Bader charge is not an oxidation state: in a salt it's usually smaller, and in an alloy it also counts how the atoms share the space.", "Our own script averages the atoms' charges, and gives any maximum of the density on a bond between two like atoms of a non-metal or metalloid to those atoms.", "Electrons between the atoms, as in an electride, count as an atom's unless the density has a maximum there.", "The remaining notes are on the crystal's structure and ground state.", "r²SCAN puts the magnetic metals Cr, Fe and Co too low in energy beside many of their compounds, so one that has been made can seem unstable, most of all where that element is among its competing phases.", "r²SCAN can give a metal moments that are too large, or that the real one lacks, and can choose the wrong order."], "values": {"mean_charges_e": {"Mg": 1.63, "Co": -0.29, "Zn": -0.02}, "charges_of_unlike_sites_e": {"Co1": -0.22, "Co2": -0.31, "Zn1": -0.03, "Zn2": 0.05, "Zn3": -0.06, "Zn4": -0.08, "Zn5": 0.02}, "mean_basin_volumes_Å3": {"Mg": 6.2, "Co": 13.4, "Zn": 14.4}}, "structure": {"cell": {"a": 4.872, "b": 8.415, "c": 8.499}, "sites": [["Mg", "2a", 0, 0, 0], ["Co", "2b", 0, 0.5, 0.2898], ["Co", "8e", 0.2452, 0.2441, 0.7808], ["Zn", "2a", 0, 0, 0.3395], ["Zn", "2a", 0, 0, 0.6813], ["Zn", "2b", 0, 0.5, 0.7561], ["Zn", "4d", 0, 0.2944, 0.527], ["Zn", "4d", 0, 0.3371, 0.0317]], "relaxed_in": "r²SCAN", "starting_structure": "a calculated one from the Alexandria database"}, "ground_state": {"method": "r²SCAN", "program": "our DFT code", "energy_above_hull_meV_per_atom": 45, "magnetic_order": "ferromagnetic"}, "run_times": {"this_property": ["Our DFT code, r²SCAN single point with Bader charges (13 atoms, 600 k-points, spin-polarised): 2.9 min on 16 vCPUs (Intel Xeon)."]}}